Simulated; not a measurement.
{"material": "amorphous Mg₀.₆Y₀.₄O₁.₂ on 4H-SiC", "family": "amorphous insulators on GaN and silicon carbide", "design": {"channel": "4H-SiC", "host": "Mg", "guest": "Y", "share": 0.4, "nitrogen": 0}, "what": "one periodic stack of amorphous Mg₀.₆Y₀.₄O₁.₂ and 4H-SiC(0001), with two interfaces", "formula": "Mg30Y20C120H24O72Si120", "method": "Quenched from the melt with the learned potential PET-MAD, and partly relaxed in r²SCAN with the channel's inner planes held. The barriers use this stack's line-up, HSE06 edges for the channel, and dielectric-dependent PBE0 edges for the vibrating glass. The channel is two mirrored halves, whose backs are capped with hydrogen and face each other across a gap.", "check_against_measurements": {"summary": "Barriers for holes were compared with 18 photoemission values from three groups, mostly of simple oxides on GaN. A change of insulator within one group's values was 0.63 eV off, against 1.03 eV for predicting no change, but among the metal oxides alone it was hardly better than predicting no change. Barriers for electrons failed the same check (1.6 eV off, no better than no change), and oxynitrides, the interface's own dipole and the other properties are unchecked.", "properties": {"barrier for holes": {"bar": "missed, with an error in a change of 0.63 eV, where 0.5 was allowed and predicting no change gives 1.03", "least_change_taken_as_resolved": "0.65 eV"}}, "failed": {"barrier for electrons": "an error in a change of 1.63 eV, against a bar of 0.50 and 1.60 for predicting no change"}}, "known_limit": "Against 12 measured cases on GaN and SiC, ten of this method's conduction edges were within about 0.8 eV, as often high as low. MgO's was about 3 eV too low, and that of an oxide of Al and Ti 1.5 eV too high. So a change in the barrier for electrons between insulators was no better than predicting none.", "caveats": ["By our own rule, a cell is partly crystallised if its cations' strongest Bragg peak is over half a perfect crystal's. Glassy ones have 0.15 to 0.4 of it, and some lie between.", "The hybrid's gaps of these glasses can miss those of real films by about 2 eV either way. Silica's is 9.9 eV against a measured 8.9 (Afanas'ev and Stesmans, 2000), and MgO's barriers on GaN are 2.3 eV for holes and 0.1 for electrons, against a measured 1.2 and 2.8 (Supardan and colleagues, 2019)."], "why_null": "On GaN, this method put the conduction edge about 3 eV too low for MgO, and 1.5 eV too high for an oxide of Al and Ti, so it gives no barrier for electrons for insulators like those.", "quench_ps": 13.8, "partly_crystallised": false, "strongest_bragg_peak_of_the_cations": 0.283, "barriers_ev": {"electrons": null, "holes": 2.308}, "r2scan_gap_at_one_k_point_ev": 2.738, "largest_force_left_ev_angstrom": 0.021, "structure_from_learned_potential": {"lattice_angstrom": [[9.228, 5.328, 0.0], [-9.228, 5.328, 0.0], [0.0, 0.0, 45.874]], "sites_fractional": [["Si", 0.0034, 0.5042, 0.5972], ["Si", 0.1699, 0.8389, 0.5976], ["Si", 0.0021, 0.0026, 0.5973], ["Si", 0.1698, 0.3377, 0.5967], ["Si", 0.3393, 0.6751, 0.5983], ["Si", 0.3359, 0.1701, 0.5977], ["Si", 0.5047, 0.505, 0.5983], ["Si", 0.6742, 0.8372, 0.5975], ["Si", 0.5022, 0.0034, 0.5979], ["Si", 0.6687, 0.337, 0.5973], ["Si", 0.8374, 0.6695, 0.5978], ["Si", 0.8352, 0.1688, 0.5971], ["C", 0.171, 0.6717, 0.5843], ["C", 0.3367, 0.0041, 0.5839], ["C", 0.1692, 0.1697, 0.584], ["C", 0.3373, 0.5054, 0.5846], ["C", 0.5061, 0.8385, 0.5842], ["C", 0.5018, 0.337, 0.5841], ["C", 0.6705, 0.6692, 0.5841], ["C", 0.8369, 0.0034, 0.5835], ["C", 0.6682, 0.1696, 0.5841], ["C", 0.8355, 0.5029, 0.5837], ["C", 0.0019, 0.8358, 0.5838], ["C", 0.0025, 0.3362, 0.5836], ["Si", 0.1675, 0.6676, 0.5428], ["Si", 0.334, 0.0007, 0.5426], ["Si", 0.167, 0.167, 0.5425], ["Si", 0.3341, 0.5011, 0.5428], ["Si", 0.501, 0.8342, 0.5427], ["Si", 0.5001, 0.334, 0.5427], ["Si", 0.6672, 0.6669, 0.5427], ["Si", 0.8338, 0.0004, 0.5424], ["Si", 0.6666, 0.167, 0.5426], ["Si", 0.8335, 0.5005, 0.5425], ["Si", 0.0001, 0.8335, 0.5425], ["Si", 0.0003, 0.3337, 0.5424], ["C", 0.1667, 0.5, 0.5289], ["C", 0.3333, 0.8333, 0.5289], ["C", 0.1667, 1.0, 0.5289], ["C", 0.3333, 0.3333, 0.5289], ["C", 0.5, 0.6667, 0.5289], ["C", 0.5, 0.1667, 0.5289], ["C", 0.6667, 0.5, 0.5289], ["C", 0.8333, 0.8333, 0.5289], ["C", 0.6667, 1.0, 0.5289], ["C", 0.8333, 0.3333, 0.5289], ["C", 0.0, 0.6667, 0.5289], ["C", 0.0, 0.1667, 0.5289], ["Si", 0.1667, 0.5, 0.4876], ["Si", 0.3333, 0.8333, 0.4876], ["Si", 0.1667, 1.0, 0.4876], ["Si", 0.3333, 0.3333, 0.4876], ["Si", 0.5, 0.6667, 0.4876], ["Si", 0.5, 0.1667, 0.4876], ["Si", 0.6667, 0.5, 0.4876], ["Si", 0.8333, 0.8333, 0.4876], ["Si", 0.6667, 1.0, 0.4876], ["Si", 0.8333, 0.3333, 0.4876], ["Si", 0.0, 0.6667, 0.4876], ["Si", 0.0, 0.1667, 0.4876], ["C", 0.1667, 0.6667, 0.4739], ["C", 0.3333, 0.0, 0.4739], ["C", 0.1667, 0.1667, 0.4739], ["C", 0.3333, 0.5, 0.4739], ["C", 0.5, 0.8333, 0.4739], ["C", 0.5, 0.3333, 0.4739], ["C", 0.6667, 0.6667, 0.4739], ["C", 0.8333, 0.0, 0.4739], ["C", 0.6667, 0.1667, 0.4739], ["C", 0.8333, 0.5, 0.4739], ["C", 0.0, 0.8333, 0.4739], ["C", 0.0, 0.3333, 0.4739], ["Si", 0.1667, 0.6667, 0.4327], ["Si", 0.3333, 0.0, 0.4327], ["Si", 0.1667, 0.1667, 0.4327], ["Si", 0.3333, 0.5, 0.4327], ["Si", 0.5, 0.8333, 0.4327], ["Si", 0.5, 0.3333, 0.4327], ["Si", 0.6667, 0.6667, 0.4327], ["Si", 0.8333, 0.0, 0.4327], ["Si", 0.6667, 0.1667, 0.4327], ["Si", 0.8333, 0.5, 0.4327], ["Si", 0.0, 0.8333, 0.4327], ["Si", 0.0, 0.3333, 0.4327], ["C", 1.0, 0.5, 0.4191], ["C", 0.1667, 0.8333, 0.4191], ["C", 0.0, 0.0, 0.4191], ["C", 0.1667, 0.3333, 0.4191], ["C", 0.3333, 0.6667, 0.4191], ["C", 0.3333, 0.1667, 0.4191], ["C", 0.5, 0.5, 0.4191], ["C", 0.6667, 0.8333, 0.4191], ["C", 0.5, 1.0, 0.4191], ["C", 0.6667, 0.3333, 0.4191], ["C", 0.8333, 0.6667, 0.4191], ["C", 0.8333, 0.1667, 0.4191], ["Si", 1.0, 0.5, 0.3778], ["Si", 0.1667, 0.8333, 0.3778], ["Si", 0.0, 0.0, 0.3778], ["Si", 0.1667, 0.3333, 0.3778], ["Si", 0.3333, 0.6667, 0.3778], ["Si", 0.3333, 0.1667, 0.3778], ["Si", 0.5, 0.5, 0.3778], ["Si", 0.6667, 0.8333, 0.3778], ["Si", 0.5, 1.0, 0.3778], ["Si", 0.6667, 0.3333, 0.3778], ["Si", 0.8333, 0.6667, 0.3778], ["Si", 0.8333, 0.1667, 0.3778], ["C", 0.1667, 0.6667, 0.3641], ["C", 0.3333, 0.0, 0.3641], ["C", 0.1667, 0.1667, 0.3641], ["C", 0.3333, 0.5, 0.3641], ["C", 0.5, 0.8333, 0.3641], ["C", 0.5, 0.3333, 0.3641], ["C", 0.6667, 0.6667, 0.3641], ["C", 0.8333, 0.0, 0.3641], ["C", 0.6667, 0.1667, 0.3641], ["C", 0.8333, 0.5, 0.3641], ["C", 0.0, 0.8333, 0.3641], ["C", 0.0, 0.3333, 0.3641], ["H", 0.1667, 0.6667, 0.3408], ["H", 0.3333, 0.0, 0.3408], ["H", 0.1667, 0.1667, 0.3408], ["H", 0.3333, 0.5, 0.3408], ["H", 0.5, 0.8333, 0.3408], ["H", 0.5, 0.3333, 0.3408], ["H", 0.6667, 0.6667, 0.3408], ["H", 0.8333, 0.0, 0.3408], ["H", 0.6667, 0.1667, 0.3408], ["H", 0.8333, 0.5, 0.3408], ["H", 0.0, 0.8333, 0.3408], ["H", 0.0, 0.3333, 0.3408], ["Si", 0.9923, 0.495, 0.9971], ["Si", 0.1653, 0.8311, 0.9995], ["Si", 0.9943, 0.9929, 0.0007], ["Si", 0.1614, 0.3288, 0.0015], ["Si", 0.3291, 0.6618, 0.9984], ["Si", 0.3297, 0.1649, 0.0014], ["Si", 0.4951, 0.4957, 0.0001], ["Si", 0.6636, 0.8348, 0.998], ["Si", 0.4981, 0.0021, 0.9992], ["Si", 0.6674, 0.3339, 0.0015], ["Si", 0.8293, 0.6636, 0.9989], ["Si", 0.832, 0.162, 0.0011], ["C", 0.1627, 0.662, 0.0119], ["C", 0.3313, 0.9982, 0.0136], ["C", 0.1618, 0.1625, 0.0142], ["C", 0.3295, 0.4974, 0.0135], ["C", 0.4958, 0.8321, 0.0119], ["C", 0.4977, 0.3316, 0.0143], ["C", 0.6631, 0.6662, 0.0122], ["C", 0.8293, 0.9944, 0.0141], ["C", 0.6647, 0.1642, 0.014], ["C", 0.8331, 0.501, 0.0136], ["C", 0.9974, 0.8283, 0.0134], ["C", 0.997, 0.3328, 0.0136], ["Si", 0.1657, 0.6654, 0.0541], ["Si", 0.3332, 0.9995, 0.0549], ["Si", 0.1656, 0.1659, 0.0553], ["Si", 0.3328, 0.5, 0.0549], ["Si", 0.4993, 0.8332, 0.0542], ["Si", 0.4997, 0.3333, 0.0552], ["Si", 0.6664, 0.6671, 0.0542], ["Si", 0.8322, 0.9985, 0.055], ["Si", 0.666, 0.1659, 0.055], ["Si", 0.8341, 0.5008, 0.0547], ["Si", 0.9994, 0.832, 0.0547], ["Si", 0.9995, 0.3339, 0.0548], ["C", 0.1667, 0.5, 0.0685], ["C", 0.3333, 0.8333, 0.0685], ["C", 0.1667, 1.0, 0.0685], ["C", 0.3333, 0.3333, 0.0685], ["C", 0.5, 0.6667, 0.0685], ["C", 0.5, 0.1667, 0.0685], ["C", 0.6667, 0.5, 0.0685], ["C", 0.8333, 0.8333, 0.0685], ["C", 0.6667, 1.0, 0.0685], ["C", 0.8333, 0.3333, 0.0685], ["C", 0.0, 0.6667, 0.0685], ["C", 0.0, 0.1667, 0.0685], ["Si", 0.1667, 0.5, 0.1098], ["Si", 0.3333, 0.8333, 0.1098], ["Si", 0.1667, 1.0, 0.1098], ["Si", 0.3333, 0.3333, 0.1098], ["Si", 0.5, 0.6667, 0.1098], ["Si", 0.5, 0.1667, 0.1098], ["Si", 0.6667, 0.5, 0.1098], ["Si", 0.8333, 0.8333, 0.1098], ["Si", 0.6667, 1.0, 0.1098], ["Si", 0.8333, 0.3333, 0.1098], ["Si", 0.0, 0.6667, 0.1098], ["Si", 0.0, 0.1667, 0.1098], ["C", 0.1667, 0.6667, 0.1235], ["C", 0.3333, 0.0, 0.1235], ["C", 0.1667, 0.1667, 0.1235], ["C", 0.3333, 0.5, 0.1235], ["C", 0.5, 0.8333, 0.1235], ["C", 0.5, 0.3333, 0.1235], ["C", 0.6667, 0.6667, 0.1235], ["C", 0.8333, 0.0, 0.1235], ["C", 0.6667, 0.1667, 0.1235], ["C", 0.8333, 0.5, 0.1235], ["C", 0.0, 0.8333, 0.1235], ["C", 0.0, 0.3333, 0.1235], ["Si", 0.1667, 0.6667, 0.1647], ["Si", 0.3333, 0.0, 0.1647], ["Si", 0.1667, 0.1667, 0.1647], ["Si", 0.3333, 0.5, 0.1647], ["Si", 0.5, 0.8333, 0.1647], ["Si", 0.5, 0.3333, 0.1647], ["Si", 0.6667, 0.6667, 0.1647], ["Si", 0.8333, 0.0, 0.1647], ["Si", 0.6667, 0.1667, 0.1647], ["Si", 0.8333, 0.5, 0.1647], ["Si", 0.0, 0.8333, 0.1647], ["Si", 0.0, 0.3333, 0.1647], ["C", 1.0, 0.5, 0.1783], ["C", 0.1667, 0.8333, 0.1783], ["C", 0.0, 0.0, 0.1783], ["C", 0.1667, 0.3333, 0.1783], ["C", 0.3333, 0.6667, 0.1783], ["C", 0.3333, 0.1667, 0.1783], ["C", 0.5, 0.5, 0.1783], ["C", 0.6667, 0.8333, 0.1783], ["C", 0.5, 1.0, 0.1783], ["C", 0.6667, 0.3333, 0.1783], ["C", 0.8333, 0.6667, 0.1783], ["C", 0.8333, 0.1667, 0.1783], ["Si", 1.0, 0.5, 0.2195], ["Si", 0.1667, 0.8333, 0.2195], ["Si", 0.0, 0.0, 0.2195], ["Si", 0.1667, 0.3333, 0.2195], ["Si", 0.3333, 0.6667, 0.2195], ["Si", 0.3333, 0.1667, 0.2195], ["Si", 0.5, 0.5, 0.2195], ["Si", 0.6667, 0.8333, 0.2195], ["Si", 0.5, 1.0, 0.2195], ["Si", 0.6667, 0.3333, 0.2195], ["Si", 0.8333, 0.6667, 0.2195], ["Si", 0.8333, 0.1667, 0.2195], ["C", 0.1667, 0.6667, 0.2333], ["C", 0.3333, 0.0, 0.2333], ["C", 0.1667, 0.1667, 0.2333], ["C", 0.3333, 0.5, 0.2333], ["C", 0.5, 0.8333, 0.2333], ["C", 0.5, 0.3333, 0.2333], ["C", 0.6667, 0.6667, 0.2333], ["C", 0.8333, 0.0, 0.2333], ["C", 0.6667, 0.1667, 0.2333], ["C", 0.8333, 0.5, 0.2333], ["C", 0.0, 0.8333, 0.2333], ["C", 0.0, 0.3333, 0.2333], ["H", 0.1667, 0.6667, 0.2566], ["H", 0.3333, 0.0, 0.2566], ["H", 0.1667, 0.1667, 0.2566], ["H", 0.3333, 0.5, 0.2566], ["H", 0.5, 0.8333, 0.2566], ["H", 0.5, 0.3333, 0.2566], ["H", 0.6667, 0.6667, 0.2566], ["H", 0.8333, 0.0, 0.2566], ["H", 0.6667, 0.1667, 0.2566], ["H", 0.8333, 0.5, 0.2566], ["H", 0.0, 0.8333, 0.2566], ["H", 0.0, 0.3333, 0.2566], ["O", 0.8429, 0.6695, 0.6343], ["Y", 0.3261, 0.5173, 0.6644], ["O", 0.9688, 0.8414, 0.7495], ["O", 0.6093, 0.6312, 0.7677], ["O", 0.8377, 0.1532, 0.9662], ["O", 0.2933, 0.6699, 0.8678], ["Mg", 0.8402, 0.0081, 0.661], ["O", 0.7964, 0.2284, 0.9163], ["O", 0.4463, 0.5302, 0.9065], ["O", 0.9979, 0.9864, 0.9651], ["Mg", 0.2807, 0.4965, 0.8812], ["O", 0.1628, 0.8106, 0.9036], ["Mg", 0.5843, 0.1479, 0.8891], ["O", 0.8552, 0.7844, 0.8091], ["O", 0.2193, 0.2187, 0.7413], ["Mg", 0.6949, 0.6873, 0.6621], ["Mg", 0.6512, 0.0038, 0.7225], ["O", 0.6883, 0.8391, 0.6335], ["Mg", 0.5385, 0.485, 0.8015], ["Mg", 0.891, 0.2897, 0.879], ["Mg", 0.7862, 0.4007, 0.9318], ["O", 0.834, 0.3408, 0.6799], ["O", 0.6648, 0.008, 0.6808], ["O", 0.3564, 0.6913, 0.634], ["O", 0.1419, 0.4852, 0.6909], ["O", 0.6663, 0.339, 0.6334], ["O", 0.1688, 0.3391, 0.6331], ["O", 0.6578, 0.968, 0.7825], ["O", 0.8767, 0.8514, 0.6853], ["Mg", 0.2031, 0.9852, 0.8804], ["Y", 0.7917, 0.8594, 0.7728], ["O", 0.9739, 0.4771, 0.9612], ["O", 0.3345, 0.1747, 0.6338], ["O", 0.3271, 0.6526, 0.9618], ["Y", 0.7966, 0.7563, 0.8543], ["Y", 0.0036, 0.8312, 0.9324], ["Mg", 0.9834, 0.3133, 0.9428], ["Mg", 0.4987, 0.2042, 0.9469], ["Mg", 0.3461, 0.2218, 0.7742], ["O", 0.1151, 0.7826, 0.6925], ["O", 0.3263, 0.1663, 0.9656], ["O", 0.7405, 0.2081, 0.7379], ["Mg", 0.9953, 0.3386, 0.6535], ["O", 0.5858, 0.3123, 0.9113], ["Y", 0.4137, 0.7898, 0.7782], ["O", 0.1283, 0.3734, 0.9102], ["O", 0.514, 0.1965, 0.6843], ["Y", 0.0897, 0.6671, 0.8614], ["Mg", 0.0989, 0.2037, 0.8876], ["Mg", 0.4772, 0.8458, 0.8612], ["O", 0.5314, 0.2772, 0.8054], ["Mg", 0.5004, 0.3382, 0.6564], ["Y", 0.0667, 0.8216, 0.7966], ["Mg", 0.9891, 0.5036, 0.7763], ["Y", 0.6416, 0.6624, 0.9352], ["O", 0.2326, 0.0634, 0.803], ["Mg", 0.8396, 0.4987, 0.6546], ["O", 0.2084, 0.0751, 0.6862], ["Mg", 0.362, 0.2217, 0.7119], ["O", 0.6687, 0.3367, 0.9665], ["O", 0.009, 0.1787, 0.6809], ["Mg", 0.0084, 0.8372, 0.6567], ["Y", 0.1424, 0.2007, 0.8215], ["O", 0.3479, 0.5994, 0.743], ["Mg", 0.9148, 0.7037, 0.7143], ["Y", 0.3292, 0.8206, 0.9325], ["Y", 0.6967, 0.3625, 0.715], ["Y", 0.4819, 0.3726, 0.8773], ["Mg", 0.2337, 0.3992, 0.759], ["O", 0.7992, 0.2749, 0.7965], ["O", 0.7266, 0.5554, 0.691], ["O", 0.506, 0.2767, 0.7449], ["Y", 0.9575, 0.2957, 0.7136], ["O", 0.9422, 0.0883, 0.7982], ["O", 0.5115, 0.5086, 0.6344], ["O", 0.8246, 0.665, 0.9626], ["O", 0.7051, 0.1985, 0.855], ["Y", 0.5204, 0.5749, 0.7228], ["O", 0.6638, 0.8567, 0.8518], ["Mg", 0.6811, 0.036, 0.9388], ["O", 0.4041, 0.3941, 0.6898], ["O", 0.2677, 0.3223, 0.862], ["Y", 0.0322, 0.0247, 0.7181], ["O", 0.5009, 0.0021, 0.6342], ["O", 0.3991, 0.1307, 0.8689], ["O", 0.8133, 0.7353, 0.9032], ["O", 0.8335, 0.167, 0.6328], ["O", 0.4567, 0.9339, 0.7426], ["O", 0.1719, 0.8342, 0.9637], ["O", 0.3208, 0.3749, 0.7949], ["O", 0.1766, 0.7106, 0.7713], ["Y", 0.5849, 0.1458, 0.773], ["Y", 0.765, 0.4007, 0.8309], ["Mg", 0.4009, 0.0889, 0.8278], ["O", 0.5187, 0.9488, 0.904], ["Mg", 0.5354, 0.8466, 0.6554], ["O", 0.499, 0.0145, 0.9622], ["O", 0.9663, 0.1784, 0.8567], ["O", 0.6345, 0.5191, 0.8431], ["O", 0.0022, 0.0018, 0.6332], ["O", 0.1226, 0.0622, 0.9095], ["Mg", 0.1583, 0.1515, 0.9478], ["Mg", 0.875, 0.1778, 0.7699], ["Mg", 0.6689, 0.1707, 0.6585], ["O", 0.1708, 0.8529, 0.633], ["O", 0.4408, 0.9303, 0.8207], ["O", 0.157, 0.3196, 0.9651], ["O", 0.5268, 0.6967, 0.6844], ["O", 0.0428, 0.368, 0.7583], ["O", 0.4828, 0.4922, 0.9645], ["Mg", 0.1584, 0.1687, 0.655], ["O", 0.9763, 0.5863, 0.8155], ["O", 0.998, 0.4997, 0.6325], ["Y", 0.1724, 0.6585, 0.7228], ["O", 0.66, 0.8443, 0.9615], ["Mg", 0.3109, 0.4767, 0.9418], ["Y", 0.7607, 0.0624, 0.8281], ["Y", 0.323, 0.9801, 0.6678], ["O", 0.9006, 0.4764, 0.8743], ["O", 0.0678, 0.8579, 0.8499], ["O", 0.9296, 0.5344, 0.7335], ["O", 0.8545, 0.0447, 0.736]]}, "structure_after_r2scan": {"lattice_angstrom": [[9.228, 5.328, 0.0], [-9.228, 5.328, 0.0], [0.0, 0.0, 45.874]], "sites_fractional": [["Si", 0.0034, 0.5032, 0.5973], ["Si", 0.1697, 0.8382, 0.5975], ["Si", 0.002, 0.0018, 0.5972], ["Si", 0.1697, 0.337, 0.5968], ["Si", 0.3392, 0.6741, 0.5983], ["Si", 0.336, 0.1695, 0.5977], ["Si", 0.5049, 0.5042, 0.5983], ["Si", 0.6743, 0.8362, 0.5974], ["Si", 0.5022, 0.0024, 0.5978], ["Si", 0.669, 0.3361, 0.5973], ["Si", 0.8375, 0.6685, 0.5976], ["Si", 0.8353, 0.168, 0.5971], ["C", 0.1708, 0.6709, 0.5845], ["C", 0.3367, 0.0034, 0.5839], ["C", 0.1693, 0.1693, 0.584], ["C", 0.3373, 0.5046, 0.5847], ["C", 0.506, 0.8375, 0.5842], ["C", 0.5022, 0.3364, 0.5841], ["C", 0.6706, 0.6686, 0.5841], ["C", 0.8368, 0.0027, 0.5834], ["C", 0.6685, 0.169, 0.584], ["C", 0.8358, 0.5022, 0.5837], ["C", 0.002, 0.8353, 0.5837], ["C", 0.0027, 0.3356, 0.5836], ["Si", 0.1675, 0.6674, 0.5429], ["Si", 0.334, 0.0006, 0.5427], ["Si", 0.167, 0.1669, 0.5426], ["Si", 0.3341, 0.5009, 0.543], ["Si", 0.5011, 0.8341, 0.5428], ["Si", 0.5002, 0.3338, 0.5428], ["Si", 0.6673, 0.6667, 0.5427], ["Si", 0.8338, 0.0003, 0.5425], ["Si", 0.6667, 0.1668, 0.5427], ["Si", 0.8336, 0.5004, 0.5426], ["Si", 1.0, 0.8333, 0.5426], ["Si", 0.0003, 0.3335, 0.5425], ["C", 0.1667, 0.5, 0.5289], ["C", 0.3333, 0.8333, 0.5289], ["C", 0.1667, 1.0, 0.5289], ["C", 0.3333, 0.3333, 0.5289], ["C", 0.5, 0.6667, 0.5289], ["C", 0.5, 0.1667, 0.5289], ["C", 0.6667, 0.5, 0.5289], ["C", 0.8333, 0.8333, 0.5289], ["C", 0.6667, 1.0, 0.5289], ["C", 0.8333, 0.3333, 0.5289], ["C", 0.0, 0.6667, 0.5289], ["C", 0.0, 0.1667, 0.5289], ["Si", 0.1667, 0.5, 0.4876], ["Si", 0.3333, 0.8333, 0.4876], ["Si", 0.1667, 1.0, 0.4876], ["Si", 0.3333, 0.3333, 0.4876], ["Si", 0.5, 0.6667, 0.4876], ["Si", 0.5, 0.1667, 0.4876], ["Si", 0.6667, 0.5, 0.4876], ["Si", 0.8333, 0.8333, 0.4876], ["Si", 0.6667, 1.0, 0.4876], ["Si", 0.8333, 0.3333, 0.4876], ["Si", 0.0, 0.6667, 0.4876], ["Si", 0.0, 0.1667, 0.4876], ["C", 0.1667, 0.6667, 0.4739], ["C", 0.3333, 0.0, 0.4739], ["C", 0.1667, 0.1667, 0.4739], ["C", 0.3333, 0.5, 0.4739], ["C", 0.5, 0.8333, 0.4739], ["C", 0.5, 0.3333, 0.4739], ["C", 0.6667, 0.6667, 0.4739], ["C", 0.8333, 0.0, 0.4739], ["C", 0.6667, 0.1667, 0.4739], ["C", 0.8333, 0.5, 0.4739], ["C", 0.0, 0.8333, 0.4739], ["C", 0.0, 0.3333, 0.4739], ["Si", 0.1667, 0.6667, 0.4327], ["Si", 0.3333, 0.0, 0.4327], ["Si", 0.1667, 0.1667, 0.4327], ["Si", 0.3333, 0.5, 0.4327], ["Si", 0.5, 0.8333, 0.4327], ["Si", 0.5, 0.3333, 0.4327], ["Si", 0.6667, 0.6667, 0.4327], ["Si", 0.8333, 0.0, 0.4327], ["Si", 0.6667, 0.1667, 0.4327], ["Si", 0.8333, 0.5, 0.4327], ["Si", 0.0, 0.8333, 0.4327], ["Si", 0.0, 0.3333, 0.4327], ["C", 1.0, 0.5, 0.4191], ["C", 0.1667, 0.8333, 0.4191], ["C", 0.0, 0.0, 0.4191], ["C", 0.1667, 0.3333, 0.4191], ["C", 0.3333, 0.6667, 0.4191], ["C", 0.3333, 0.1667, 0.4191], ["C", 0.5, 0.5, 0.4191], ["C", 0.6667, 0.8333, 0.4191], ["C", 0.5, 1.0, 0.4191], ["C", 0.6667, 0.3333, 0.4191], ["C", 0.8333, 0.6667, 0.4191], ["C", 0.8333, 0.1667, 0.4191], ["Si", 1.0, 0.5, 0.3778], ["Si", 0.1667, 0.8333, 0.3778], ["Si", 0.0, 0.0, 0.3778], ["Si", 0.1667, 0.3333, 0.3778], ["Si", 0.3333, 0.6667, 0.3778], ["Si", 0.3333, 0.1667, 0.3778], ["Si", 0.5, 0.5, 0.3778], ["Si", 0.6667, 0.8333, 0.3778], ["Si", 0.5, 1.0, 0.3778], ["Si", 0.6667, 0.3333, 0.3778], ["Si", 0.8333, 0.6667, 0.3778], ["Si", 0.8333, 0.1667, 0.3778], ["C", 0.1667, 0.6667, 0.3641], ["C", 0.3333, 0.0, 0.3641], ["C", 0.1667, 0.1667, 0.3641], ["C", 0.3333, 0.5, 0.3641], ["C", 0.5, 0.8333, 0.3641], ["C", 0.5, 0.3333, 0.3641], ["C", 0.6667, 0.6667, 0.3641], ["C", 0.8333, 0.0, 0.3641], ["C", 0.6667, 0.1667, 0.3641], ["C", 0.8333, 0.5, 0.3641], ["C", 0.0, 0.8333, 0.3641], ["C", 0.0, 0.3333, 0.3641], ["H", 0.1667, 0.6667, 0.3408], ["H", 0.3333, 0.0, 0.3408], ["H", 0.1667, 0.1667, 0.3408], ["H", 0.3333, 0.5, 0.3408], ["H", 0.5, 0.8333, 0.3408], ["H", 0.5, 0.3333, 0.3408], ["H", 0.6667, 0.6667, 0.3408], ["H", 0.8333, 0.0, 0.3408], ["H", 0.6667, 0.1667, 0.3408], ["H", 0.8333, 0.5, 0.3408], ["H", 0.0, 0.8333, 0.3408], ["H", 0.0, 0.3333, 0.3408], ["Si", 0.9918, 0.494, 0.9973], ["Si", 0.1645, 0.8303, 0.9996], ["Si", 0.9934, 0.9919, 0.0006], ["Si", 0.1608, 0.328, 0.0014], ["Si", 0.3283, 0.6608, 0.9985], ["Si", 0.329, 0.1641, 0.0013], ["Si", 0.4944, 0.4945, 0.0001], ["Si", 0.6628, 0.8337, 0.9981], ["Si", 0.4974, 0.0011, 0.9994], ["Si", 0.6666, 0.3329, 0.0015], ["Si", 0.8286, 0.6624, 0.999], ["Si", 0.8314, 0.1611, 0.0011], ["C", 0.1621, 0.6614, 0.0119], ["C", 0.3306, 0.9976, 0.0136], ["C", 0.1613, 0.1617, 0.0141], ["C", 0.3289, 0.4965, 0.0136], ["C", 0.4952, 0.8312, 0.0119], ["C", 0.4971, 0.3306, 0.0142], ["C", 0.6625, 0.6653, 0.0123], ["C", 0.8288, 0.9937, 0.0141], ["C", 0.6645, 0.1637, 0.014], ["C", 0.8321, 0.4999, 0.0136], ["C", 0.9967, 0.8276, 0.0134], ["C", 0.9965, 0.3317, 0.0136], ["Si", 0.1654, 0.6651, 0.054], ["Si", 0.3331, 0.9994, 0.0548], ["Si", 0.1655, 0.1656, 0.0551], ["Si", 0.3325, 0.4997, 0.0548], ["Si", 0.4992, 0.833, 0.0541], ["Si", 0.4995, 0.333, 0.0551], ["Si", 0.6662, 0.6669, 0.0542], ["Si", 0.8322, 0.9982, 0.0549], ["Si", 0.666, 0.1657, 0.0549], ["Si", 0.8339, 0.5006, 0.0546], ["Si", 0.9992, 0.8318, 0.0546], ["Si", 0.9994, 0.3337, 0.0547], ["C", 0.1667, 0.5, 0.0685], ["C", 0.3333, 0.8333, 0.0685], ["C", 0.1667, 1.0, 0.0685], ["C", 0.3333, 0.3333, 0.0685], ["C", 0.5, 0.6667, 0.0685], ["C", 0.5, 0.1667, 0.0685], ["C", 0.6667, 0.5, 0.0685], ["C", 0.8333, 0.8333, 0.0685], ["C", 0.6667, 1.0, 0.0685], ["C", 0.8333, 0.3333, 0.0685], ["C", 0.0, 0.6667, 0.0685], ["C", 0.0, 0.1667, 0.0685], ["Si", 0.1667, 0.5, 0.1098], ["Si", 0.3333, 0.8333, 0.1098], ["Si", 0.1667, 1.0, 0.1098], ["Si", 0.3333, 0.3333, 0.1098], ["Si", 0.5, 0.6667, 0.1098], ["Si", 0.5, 0.1667, 0.1098], ["Si", 0.6667, 0.5, 0.1098], ["Si", 0.8333, 0.8333, 0.1098], ["Si", 0.6667, 1.0, 0.1098], ["Si", 0.8333, 0.3333, 0.1098], ["Si", 0.0, 0.6667, 0.1098], ["Si", 0.0, 0.1667, 0.1098], ["C", 0.1667, 0.6667, 0.1235], ["C", 0.3333, 0.0, 0.1235], ["C", 0.1667, 0.1667, 0.1235], ["C", 0.3333, 0.5, 0.1235], ["C", 0.5, 0.8333, 0.1235], ["C", 0.5, 0.3333, 0.1235], ["C", 0.6667, 0.6667, 0.1235], ["C", 0.8333, 0.0, 0.1235], ["C", 0.6667, 0.1667, 0.1235], ["C", 0.8333, 0.5, 0.1235], ["C", 0.0, 0.8333, 0.1235], ["C", 0.0, 0.3333, 0.1235], ["Si", 0.1667, 0.6667, 0.1647], ["Si", 0.3333, 0.0, 0.1647], ["Si", 0.1667, 0.1667, 0.1647], ["Si", 0.3333, 0.5, 0.1647], ["Si", 0.5, 0.8333, 0.1647], ["Si", 0.5, 0.3333, 0.1647], ["Si", 0.6667, 0.6667, 0.1647], ["Si", 0.8333, 0.0, 0.1647], ["Si", 0.6667, 0.1667, 0.1647], ["Si", 0.8333, 0.5, 0.1647], ["Si", 0.0, 0.8333, 0.1647], ["Si", 0.0, 0.3333, 0.1647], ["C", 1.0, 0.5, 0.1783], ["C", 0.1667, 0.8333, 0.1783], ["C", 0.0, 0.0, 0.1783], ["C", 0.1667, 0.3333, 0.1783], ["C", 0.3333, 0.6667, 0.1783], ["C", 0.3333, 0.1667, 0.1783], ["C", 0.5, 0.5, 0.1783], ["C", 0.6667, 0.8333, 0.1783], ["C", 0.5, 1.0, 0.1783], ["C", 0.6667, 0.3333, 0.1783], ["C", 0.8333, 0.6667, 0.1783], ["C", 0.8333, 0.1667, 0.1783], ["Si", 1.0, 0.5, 0.2195], ["Si", 0.1667, 0.8333, 0.2195], ["Si", 0.0, 0.0, 0.2195], ["Si", 0.1667, 0.3333, 0.2195], ["Si", 0.3333, 0.6667, 0.2195], ["Si", 0.3333, 0.1667, 0.2195], ["Si", 0.5, 0.5, 0.2195], ["Si", 0.6667, 0.8333, 0.2195], ["Si", 0.5, 1.0, 0.2195], ["Si", 0.6667, 0.3333, 0.2195], ["Si", 0.8333, 0.6667, 0.2195], ["Si", 0.8333, 0.1667, 0.2195], ["C", 0.1667, 0.6667, 0.2333], ["C", 0.3333, 0.0, 0.2333], ["C", 0.1667, 0.1667, 0.2333], ["C", 0.3333, 0.5, 0.2333], ["C", 0.5, 0.8333, 0.2333], ["C", 0.5, 0.3333, 0.2333], ["C", 0.6667, 0.6667, 0.2333], ["C", 0.8333, 0.0, 0.2333], ["C", 0.6667, 0.1667, 0.2333], ["C", 0.8333, 0.5, 0.2333], ["C", 0.0, 0.8333, 0.2333], ["C", 0.0, 0.3333, 0.2333], ["H", 0.1667, 0.6667, 0.2566], ["H", 0.3333, 0.0, 0.2566], ["H", 0.1667, 0.1667, 0.2566], ["H", 0.3333, 0.5, 0.2566], ["H", 0.5, 0.8333, 0.2566], ["H", 0.5, 0.3333, 0.2566], ["H", 0.6667, 0.6667, 0.2566], ["H", 0.8333, 0.0, 0.2566], ["H", 0.6667, 0.1667, 0.2566], ["H", 0.8333, 0.5, 0.2566], ["H", 0.0, 0.8333, 0.2566], ["H", 0.0, 0.3333, 0.2566], ["O", 0.843, 0.6676, 0.6341], ["Y", 0.3272, 0.5155, 0.6643], ["O", 0.9678, 0.8357, 0.7494], ["O", 0.6022, 0.6309, 0.7684], ["O", 0.8368, 0.1516, 0.9663], ["O", 0.2911, 0.6632, 0.8667], ["Mg", 0.8402, 0.0066, 0.6607], ["O", 0.793, 0.2247, 0.9164], ["O", 0.4437, 0.5246, 0.9066], ["O", 0.9965, 0.9847, 0.965], ["Mg", 0.2786, 0.4912, 0.8811], ["O", 0.1618, 0.8068, 0.9037], ["Mg", 0.5832, 0.1434, 0.8894], ["O", 0.8529, 0.7727, 0.8088], ["O", 0.2184, 0.2143, 0.7412], ["Mg", 0.6959, 0.6852, 0.6618], ["Mg", 0.6516, 0.9994, 0.7222], ["O", 0.6885, 0.8376, 0.6334], ["Mg", 0.5359, 0.4809, 0.802], ["Mg", 0.889, 0.2863, 0.8793], ["Mg", 0.7848, 0.3977, 0.932], ["O", 0.8342, 0.3373, 0.6802], ["O", 0.6644, 0.0055, 0.6806], ["O", 0.357, 0.689, 0.6341], ["O", 0.1441, 0.4841, 0.6912], ["O", 0.6672, 0.3377, 0.6334], ["O", 0.1687, 0.3378, 0.6333], ["O", 0.6568, 0.9622, 0.7822], ["O", 0.8763, 0.8485, 0.6851], ["Mg", 0.2015, 0.981, 0.8805], ["Y", 0.7928, 0.8555, 0.7732], ["O", 0.9736, 0.4757, 0.9614], ["O", 0.3347, 0.1742, 0.6338], ["O", 0.326, 0.651, 0.9619], ["Y", 0.7949, 0.7511, 0.8541], ["Y", 0.0019, 0.8282, 0.9327], ["Mg", 0.9819, 0.3115, 0.943], ["Mg", 0.4975, 0.2014, 0.9471], ["Mg", 0.3456, 0.2181, 0.7742], ["O", 0.118, 0.7824, 0.6925], ["O", 0.3252, 0.1653, 0.9654], ["O", 0.7396, 0.2036, 0.738], ["Mg", 0.9952, 0.3367, 0.6538], ["O", 0.584, 0.3088, 0.9113], ["Y", 0.4168, 0.7823, 0.7781], ["O", 0.1235, 0.3688, 0.9098], ["O", 0.5144, 0.1949, 0.6841], ["Y", 0.089, 0.6634, 0.8612], ["Mg", 0.0964, 0.1996, 0.8874], ["Mg", 0.4754, 0.8405, 0.8612], ["O", 0.5307, 0.273, 0.8052], ["Mg", 0.5018, 0.337, 0.6562], ["Y", 0.0666, 0.8164, 0.7966], ["Mg", 0.9925, 0.5016, 0.7761], ["Y", 0.6406, 0.6592, 0.9354], ["O", 0.2321, 0.0586, 0.8027], ["Mg", 0.84, 0.4968, 0.6549], ["O", 0.2074, 0.0732, 0.6859], ["Mg", 0.3616, 0.2194, 0.7117], ["O", 0.6667, 0.3344, 0.9665], ["O", 0.0086, 0.1766, 0.6812], ["Mg", 0.008, 0.8362, 0.6563], ["Y", 0.1401, 0.1944, 0.8213], ["O", 0.3455, 0.5937, 0.7426], ["Mg", 0.9178, 0.7, 0.7138], ["Y", 0.3281, 0.8191, 0.9332], ["Y", 0.6963, 0.3579, 0.715], ["Y", 0.4801, 0.3681, 0.8774], ["Mg", 0.2331, 0.3942, 0.7591], ["O", 0.7944, 0.2643, 0.7971], ["O", 0.7303, 0.552, 0.6904], ["O", 0.5048, 0.2706, 0.7449], ["Y", 0.9597, 0.2957, 0.714], ["O", 0.9388, 0.0787, 0.7986], ["O", 0.5116, 0.507, 0.6344], ["O", 0.8236, 0.6633, 0.9626], ["O", 0.7029, 0.1951, 0.8553], ["Y", 0.5207, 0.5744, 0.7227], ["O", 0.6602, 0.8492, 0.8507], ["Mg", 0.679, 0.0324, 0.9395], ["O", 0.4073, 0.3943, 0.6902], ["O", 0.2654, 0.3162, 0.8618], ["Y", 0.0307, 0.0203, 0.7179], ["O", 0.5014, 0.0008, 0.634], ["O", 0.3977, 0.1258, 0.8691], ["O", 0.8116, 0.7314, 0.9031], ["O", 0.8341, 0.1658, 0.6328], ["O", 0.4552, 0.924, 0.7421], ["O", 0.1709, 0.8328, 0.9637], ["O", 0.3194, 0.3705, 0.7951], ["O", 0.1796, 0.7068, 0.7717], ["Y", 0.5823, 0.138, 0.7731], ["Y", 0.7636, 0.3956, 0.8306], ["Mg", 0.4004, 0.0856, 0.8279], ["O", 0.5173, 0.9435, 0.9041], ["Mg", 0.5362, 0.8447, 0.6553], ["O", 0.4978, 0.0128, 0.9624], ["O", 0.9629, 0.1737, 0.8566], ["O", 0.6324, 0.5141, 0.8431], ["O", 0.0019, 0.001, 0.6331], ["O", 0.1213, 0.0593, 0.9094], ["Mg", 0.1563, 0.1494, 0.9479], ["Mg", 0.8729, 0.171, 0.7701], ["Mg", 0.6698, 0.1687, 0.6581], ["O", 0.1703, 0.8526, 0.6329], ["O", 0.4432, 0.9289, 0.8203], ["O", 0.1557, 0.3185, 0.9651], ["O", 0.5272, 0.6953, 0.6846], ["O", 0.0419, 0.3616, 0.7593], ["O", 0.482, 0.4908, 0.9645], ["Mg", 0.1574, 0.1666, 0.6548], ["O", 0.9761, 0.5802, 0.8153], ["O", 0.9971, 0.4967, 0.6326], ["Y", 0.1776, 0.66, 0.723], ["O", 0.6588, 0.8416, 0.9615], ["Mg", 0.3105, 0.4751, 0.9422], ["Y", 0.7568, 0.0582, 0.8281], ["Y", 0.324, 0.9803, 0.6673], ["O", 0.8998, 0.4734, 0.8739], ["O", 0.0675, 0.8546, 0.8496], ["O", 0.9328, 0.5307, 0.7334], ["O", 0.8534, 0.0387, 0.7362]]}, "definitions": "The barrier for holes is the channel's valence edge less the insulator's, and that for electrons is the insulator's conduction edge less the channel's. By our own rule, the glass's valence edge passes over one filled level for every 20 anions, which in oxides usually puts it 0.2 to 0.7 eV under the highest, and with nitrogen can put it further. Its conduction edge passes over up to as many empty levels that are spread over fewer than ten atoms.", "run_times": ["r²SCAN and HSE06 on the channel's crystal (8 atoms): 8 s on 16 vCPUs (Intel Xeon).", "melt, quench and vibrations of the glass with PET-MAD, 6 runs (110 atoms): 3,032 to 3,095 s each on 4 vCPUs (AMD EPYC).", "r²SCAN relaxation of the glass in the DFT code, 6 runs (110 atoms): 83 to 278 s each on 16 vCPUs (AMD EPYC, Intel Xeon).", "levels of the glass in the DFT code, once with HSE06 and twice with dielectric-dependent PBE0, 6 runs (110 atoms): 227 to 669 s each on 16 vCPUs (AMD EPYC, Intel Xeon).", "melt and quench of the insulator on the channel with PET-MAD, 10 runs (290 atoms): 727 to 2,215 s each on 16 vCPUs (AMD EPYC, Intel Xeon).", "r²SCAN relaxation of the stack in the DFT code, 10 runs (386 atoms): 258 to 1,148 s each on 16 vCPUs (AMD EPYC, Intel Xeon)."]}